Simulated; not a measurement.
{"film": "amorphous Ga–Zn oxide (Ga:Zn = 1:2)", "defect": "one added H", "method": "Plane-wave PAW DFT in VASP 6.6.1, with the potentials In_d, Ga_d_GW, Zn, O and H, at 450 eV, in a periodic amorphous cell of about 72 metal atoms, made self-consistent at the one k-point (¼, ¼, ¼). Each run begins with a rough one in PBEsol, which in a charged cell gives a BRMIX warning, as it starts from neutral atoms. Every run is a single point at a structure that r²SCAN relaxed in our DFT code, in a cell that a learned potential had quenched. A defect's structure is a minimum from a search about one site. It needn't be the lowest there, nor its charge the stable one. The cell has one defect for about 100 O, and a uniform background cancels any charge. Its O are matched to the perfect film's by the least movement, which also names any vacant site, and a distance from the defect is from the nearest of that site and its H. r²SCAN and LAK are meta-GGAs, and HSE06 is a screened hybrid. A quadrupole coupling, as NMR sees it, is C_Q = eQV_zz/h, where V_zz is the largest principal value in size of the electric field gradient at the nucleus, with the atoms at rest and no spin. η is that tensor's asymmetry, from 0 to 1, and near 1 the sign of C_Q means little. Q is 2.85783 for ²H, −25.58 for ¹⁷O, 772 for ¹¹⁵In, 107 for ⁷¹Ga and 122 for ⁶⁷Zn, in mb (Pyykkö, Mol. Phys. 116, 1328, 2018), the last good to 8%. The cores are frozen, so their polarisation is left out. The atoms described are any H, any hydroxyl's O, the nearest metal to any H on metal and, where electrons are trapped, the nearby metal or pair of metals whose spheres gain most s electrons in r²SCAN. Beside an H, those must also match the metals that hold the electrons in our DFT code. If that leaves no O or no metal, the most changed one is added, which is that within 4 Å whose 1s level the defect moves most, up or down. In, Ga and Zn count as bonded to O within 2.65, 2.35 and 2.5 Å, and to H within 2.45, 2.2 and 2.25, and H to O within 1.3.", "film's_making": "The film is modelled by 7 cubic, periodic and stoichiometric cells of 156 atoms, with no surface and no hydrogen of their own. A learned potential cooled each from a melt, at 30 K/ps from 1,900 to 700 K, at no pressure. Most compositions were cooled more slowly, but those like this one then tend to crystallise. 1 more of this film's cells was dropped for beginning to crystallise. r²SCAN relaxed the cells to zero pressure, though a cube keeps a shear stress of about 1 GPa, and aged them: it put a vacancy (neutral, and +2) or a proton at each O, or a hydride beside each metal atom, relaxed, undid that and relaxed again, and kept any form that was over 0.04 eV lower with no O–O or metal–metal bond. A wider search can still find lower ones. A sputtered or ALD film isn't made so, and its structure may differ.", "known_errors": "Against PySCF's r²SCAN with all electrons in 11 small molecules, the gradients at In, Ga and Zn were on average 10 to 12% too small with the usual potentials, and 2 to 4% with semicore ones, which free the next s and p shells. With either they were about 4% too small at O, and 3% too large at H. In four cells of amorphous InGaZnO₄, semicore potentials raised In's by 10%, Ga's by 9% and Zn's by 4%. No value here is corrected for that. In five defects' cells with the usual potentials, a cutoff of 600 eV or four k-points moved an element's in r²SCAN by under 1% on average. No larger cell was tried, and no second code has repeated a film.", "lab_check": "Against seven measured couplings of Zn, Ga and O in crystalline oxides and hydroxides, r²SCAN's median miss was 20%, which misses our bar of 15%, LAK's 20% and HSE06's 18%. r²SCAN's were 20 to 26% too small at three Ga, 43% at the one Zn, and up to 17% too large at three O. With semicore potentials, which we tried afterwards, its median miss was 18%. We found none at In or H, or in a film.", "series": "Quadrupole couplings: added H atoms in amorphous Ga–Zn oxide (Ga:Zn = 1:2)", "cell": {"name": "cell 4, site 104", "atoms_with_no_defect": "Ga24 Zn48 O84", "side_Å": 12.56, "film's_density_g/cm³": 5.14}, "charge": "−1", "hydrogen_is": "a hydroxyl", "atoms_within_4_Å_of_the_defect_or_described_below,_by_their_numbers_in_this_cell,_xyz_in_Å": "H 156: 0.00 0.00 0.00; O 93: 0.76 0.49 -0.34; Zn 56: -1.26 0.70 1.98; Zn 49: 2.45 -0.09 0.74; Zn 48: 0.99 2.28 0.66; Zn 40: 0.07 -1.57 2.11; Zn 71: 1.65 -0.27 -2.06; O 115: -2.29 1.41 0.30; O 104: 2.00 -1.85 1.55; Zn 32: -1.36 2.59 -1.12; O 133: -0.71 1.63 -2.64; O 89: 3.02 -0.97 -0.92; Ga 3: -3.26 0.13 -0.64; O 102: -0.29 2.47 2.22; O 99: 2.45 1.56 1.74; O 80: -2.59 -0.55 -2.18; O 113: 0.45 -0.92 -3.38; Ga 8: -1.23 -0.10 -3.39; O 117: 0.14 3.61 -0.38; Zn 37: 1.11 1.20 3.25; O 94: 2.24 1.48 -2.68", "about_this_form": ["Its H is bonded as at charge +1, and metals nearby trap the two further electrons. Except in Ga-rich films with no In, such forms nearly always lie over their site's form at +1 in HSE06, even with the Fermi level at the conduction edge.", "The film doesn't go back once this defect is undone, so its changes include a lasting rearrangement."], "nuclei": [{"nucleus": "²H of atom 156", "is": "a hydroxyl's H", "neighbours_(and_how_many_O_each_metal_has)": "nearest O at 0.968 and 2.71 Å; its O has Zn at 2.06 Å (4 O), Zn at 2.08 Å (4 O), Zn at 2.08 Å (4 O)", "C_Q_MHz": {"r²SCAN": 0.294, "LAK": 0.294, "HSE06": 0.295}, "η": {"r²SCAN": 0.04, "LAK": 0.04, "HSE06": 0.04}}, {"nucleus": "¹⁷O of atom 93", "is": "a hydroxyl's O", "neighbours_(and_how_many_O_each_metal_has)": "Zn at 2.06 Å (4 O), Zn at 2.08 Å (4 O), Zn at 2.08 Å (4 O); H at 0.968 Å", "from_the_defect_Å": 0.97, "in_the_perfect_film": "Zn at 1.89 Å (3 O), Zn at 1.98 Å (4 O), Zn at 2.08 Å (4 O), Zn at 2.12 Å (4 O)", "moved_from_there_Å": 2.29, "in_the_perfect_film_in_r²SCAN": {"C_Q_MHz": 2.15, "η": 0.92}, "C_Q_MHz": {"r²SCAN": -6.77, "LAK": -7.01, "HSE06": -6.79}, "η": {"r²SCAN": 0.51, "LAK": 0.47, "HSE06": 0.52}}, {"nucleus": "⁶⁷Zn of atom 40", "is": "a metal with a share of the trapped electrons", "neighbours": "O at 2.03 and 2.05 Å; nearest metal Zn at 2.64 Å", "from_the_defect_Å": 2.63, "in_the_perfect_film": "O at 1.87, 1.89 and 1.95 Å; nearest metal Zn at 2.85 Å", "moved_from_there_Å": 0.38, "s_electrons_gained_in_r²SCAN": 0.07, "in_the_perfect_film_in_r²SCAN": {"C_Q_MHz": 48.4, "η": 0.53}, "C_Q_MHz": {"r²SCAN": 35.0, "LAK": 35.6, "HSE06": 35.6}, "η": {"r²SCAN": 0.43, "LAK": 0.45, "HSE06": 0.47}}, {"nucleus": "⁶⁷Zn of atom 56", "is": "a metal with a share of the trapped electrons", "neighbours": "O at 1.99, 2.03 and 2.10 Å; nearest metal Zn at 2.64 Å", "from_the_defect_Å": 2.45, "in_the_perfect_film": "O at 1.95, 1.96, 1.98 and 1.98 Å; nearest metal Zn at 2.84 Å", "moved_from_there_Å": 0.53, "s_electrons_gained_in_r²SCAN": 0.07, "in_the_perfect_film_in_r²SCAN": {"C_Q_MHz": 10.5, "η": 0.97}, "C_Q_MHz": {"r²SCAN": 16.6, "LAK": 17.1, "HSE06": 17.4}, "η": {"r²SCAN": 0.09, "LAK": 0.09, "HSE06": 0.1}}], "other_atoms_within_4_Å": {"columns": "the atom (and its neighbours), its distance from the defect in Å, C_Q in MHz in the perfect film in r²SCAN, the same here in r²SCAN, LAK and HSE06, and η here in r²SCAN", "rows": ["Zn 49 (4 O) 2.56 30.4 -24.9 -25.1 -26.1 0.93", "Zn 48 (4 O, was 3 O) 2.57 51.1 -29.1 -29.2 -30.6 0.70", "Zn 71 (4 O, was 5 O) 2.65 11.5 24.2 24.5 24.8 0.89", "O 115 (GaZn3) 2.70 -2.32 -2.09 -2.02 -2.17 0.46", "O 104 (Zn4) 3.13 1.88 1.55 1.37 1.63 0.75", "Zn 32 (4 O) 3.14 21.3 18.5 18.9 18.9 0.15", "O 133 (Ga2Zn) 3.18 5.57 5.66 5.35 5.80 0.23", "O 89 (Zn4) 3.31 -2.50 1.65 1.42 1.76 0.33", "Ga 3 (4 O) 3.33 14.6 11.8 11.8 12.2 0.58", "O 102 (Zn5, was Zn4) 3.34 -2.41 -4.18 -4.00 -4.22 0.10", "O 99 (Zn4) 3.38 2.67 1.09 1.04 1.12 0.87", "O 80 (Ga2Zn) 3.43 5.12 4.79 4.38 4.99 0.67", "O 113 (Ga2Zn) 3.54 4.37 4.89 4.44 5.12 0.53", "Ga 8 (5 O) 3.61 -10.4 -7.6 -7.7 -7.9 0.79", "O 117 (Zn4) 3.64 3.22 1.84 1.73 1.90 0.64", "Zn 37 (4 O) 3.64 24.3 32.6 33.1 32.8 0.25", "O 94 (Ga2Zn) 3.80 4.34 4.69 4.29 4.92 0.68"]}, "run_times": ["r²SCAN ground state, with core levels and field gradients, in VASP, 2 runs (156 to 157 atoms): 521 to 562 s each on 16 vCPUs (AMD EPYC, Intel Xeon).", "LAK ground state, with core levels and field gradients, in VASP (157 atoms): 443 s on 16 vCPUs (AMD EPYC).", "HSE06 ground state, with core levels and field gradients, in VASP (157 atoms): 3,048 s on 16 vCPUs (AMD EPYC)."]}